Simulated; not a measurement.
{"formula": "MnUSe3", "space_group": "Cmcm", "property": "band gap", "method": {"name": "HSE06, without phonons or spin–orbit coupling", "program": "dft", "known_error": "We have no test on such magnets, and in our tests on four magnetic dioxides of actinides HSE06 missed the measured gap by 0.3 eV on average."}, "notes": ["HSE06 can hold up moments and open a false gap in a compound that is really a metal, as many with one d electron or a mixed valence are.", "HSE06 with spin–orbit coupling isn't set up here for magnets.", "Spin–orbit coupling, which is left out, splits a partly filled f shell, and may change this gap markedly.", "Coordinates of k are in the reciprocal axes of the conventional cell.", "The remaining notes are on the crystal's structure and ground state.", "A partly filled 5f shell has several states in r²SCAN, and a calculation can end in one that is up to 0.1 eV per atom above the lowest, with another gap and another ranking of the magnetic orders.", "The ground state's moments on uranium are the spins alone, without the orbital moments that spin–orbit coupling brings. The real moments on uranium, and their order, may be quite different, or they may vanish.", "r²SCAN puts the filled 5f levels of uranium too high and the empty ones too low, so the real gap may be much wider than r²SCAN's.", "The ground state's two gaps alone don't show whether spin–orbit coupling has inverted the bands.", "r²SCAN can choose the wrong magnetic order, or give one to a crystal that really has none."], "caution": "The crystal's structure or ground state is in some doubt; see the notes after the results.", "values": {"band_gap_eV": 1.13, "gap_type": "indirect", "valence_top_at": "Γ", "conduction_bottom_at": "zone-boundary point k = (0, 1, 0.5)", "least_direct_gap_eV": 1.47, "least_direct_gap_at": "Γ", "band_gap_with_spin_orbit_eV": null}, "structure": {"cell": {"a": 3.937, "b": 12.617, "c": 9.317}, "sites": [["Mn", "4a", 0, 0, 0], ["U", "4c", 0, 0.2484, 0.25], ["Se", "4c", 0, 0.913, 0.25], ["Se", "8f", 0, 0.3564, 0.5605]], "relaxed_in": "r²SCAN", "starting_structure": "a measured one from the Crystallography Open Database"}, "ground_state": {"method": "r²SCAN", "program": "dft", "energy_above_hull_meV_per_atom": 7, "band_gap_eV": 0.36, "band_gap_with_spin_orbit_eV": 0.2, "magnetic_order": "antiferromagnetic", "kind_of_order_is_decided_in_this_method": false}, "notes_on_the_results": {"notes": ["The remaining notes are on the crystal's structure and ground state.", "The magnetic order is undecided, since the lowest states are too close to rank with confidence.", "The gap depends on the order: in r²SCAN and on the same k-points, another state, with a net moment of 2.0 μB per formula unit, has a gap that is 0.08 eV narrower."]}, "run_times": {"this_property": ["HSE06 single point with band energies, 2 runs (10 atoms, 48 k-points, bands at 2 k-points, spin-polarised): 4.5 to 5.7 min each on 16 vCPUs (AMD EPYC).", "PBEsol+U single point, 2 runs (10 atoms, 12 k-points, spin-polarised): 27 to 30 s each on 4 vCPUs (Intel Xeon).", "PBEsol+U search for the lowest filling of the orbitals (10 atoms, 12 k-points, spin-polarised, light settings): 1.8 min on 4 vCPUs (AMD EPYC 9R45).", "Together these used 2.9 vCPU-hours."]}}